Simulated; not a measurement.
{"series": "Liners between Ru(0001) and RuAl(110)", "what_changes": "the liner, which is one sheet, a film of about 1 nm, or a few such films", "about": "These values are gathered from the members' own records, and the series may have further members that aren't given here. A pair of members is compared in the methods that have both. The methods disagree on it if two put it in opposite orders, each by more than any stated margin, and it's otherwise too close to tell if one is within that margin. Signs are counted likewise. A percentage is null where the mean size is within the margin. Agreement between methods doesn't show that they're right.", "quantities": [{"quantity": "the specific resistance at 300 K, in fΩ m²", "methods_and_checks": ["Landauer transmission at zero bias between perfect leads, by plane-wave DFT, with every method on one structure. The value is 1/G − (1/G₁ + 1/G₂)/2, where G₁ and G₂ are the ballistic conductances of the two leads alone. This method missed its lab check. On sharp joins of 27 pairs of elemental metals, the main method differed from the resistances measured in cold, mostly sputtered multilayers by a factor of 1.8 on average, with 16 too high, and several off by over threefold. A magnet counted by a quarter of the sum of its two spins' resistances. Without the 4 pairs that mix most in those samples the mean factor was 1.6. Where two pairs' measurements differ by over 75%, it ordered them rightly 83% of the time. Through a layer of h-BN it was many orders of magnitude under the one measurement, whose transferred sheet may not have been in clean contact. We found no usable measurement for a conducting liner, a residue or a compound's join."], "members": [{"member": "4 atomic planes of Ti(0001)", "note": "12:10:6 cells of Ru:Ti:RuAl, with their closest rows 27° and 21° apart and strains of up to 3.7%.", "r²SCAN": 2.86, "PBEsol": 2.62, "LAK": 3.15}, {"member": "7 atomic planes of N-terminated TiN(111)", "note": "12:10:6 cells of Ru:TiN:RuAl, with their closest rows of metal atoms 27° and 21° apart and strains of up to 3.8%.", "r²SCAN": 2.16, "PBEsol": 2.05, "LAK": 2.26}], "agreement": {"margin": 0.02, "all methods": {"on_each_member's_sign": {"agree": 2, "disagree": 0}, "on_each_pair's_order": {"agree": 1, "disagree": 0}}, "PBEsol against r²SCAN": {"on_each_member's_sign": {"agree": 2, "disagree": 0}, "on_each_pair's_order": {"agree": 1, "disagree": 0}, "mean_difference": -0.175, "mean_absolute_difference_as_percent_of_the_mean_size": 7.0, "mean_absolute_difference_in_changes_between_members_as_percent_of_their_mean_size": 18.6}, "LAK against r²SCAN": {"on_each_member's_sign": {"agree": 2, "disagree": 0}, "on_each_pair's_order": {"agree": 1, "disagree": 0}, "mean_difference": 0.195, "mean_absolute_difference_as_percent_of_the_mean_size": 7.8, "mean_absolute_difference_in_changes_between_members_as_percent_of_their_mean_size": 27.1}}}, {"quantity": "the work of adhesion (the least, where several interfaces were parted), in J/m²", "methods_and_checks": ["Plane-wave DFT, at 0 K, with the other methods as single points. Works of adhesion missed our lab check, on 12 similar pairs, nearly all with Cu. Clean cells at 0 K differed from the measurements, most of which were made hot, by 99% of their size on average (10 too high)."], "members": [{"member": "4 atomic planes of Ti(0001)", "note": "12:10:6 cells of Ru:Ti:RuAl, with their closest rows 27° and 21° apart and strains of up to 3.7%.", "r²SCAN": 4.51, "PBEsol": 4.74, "RPBE": 3.93}, {"member": "7 atomic planes of N-terminated TiN(111)", "note": "12:10:6 cells of Ru:TiN:RuAl, with their closest rows of metal atoms 27° and 21° apart and strains of up to 3.8%.", "r²SCAN": 2.73, "PBEsol": 3.33, "RPBE": 1.93}], "agreement": {"margin": 0.05, "all methods": {"on_each_member's_sign": {"agree": 2, "disagree": 0}, "on_each_pair's_order": {"agree": 1, "disagree": 0}}, "PBEsol against r²SCAN": {"on_each_member's_sign": {"agree": 2, "disagree": 0}, "on_each_pair's_order": {"agree": 1, "disagree": 0}, "mean_difference": 0.415, "mean_absolute_difference_as_percent_of_the_mean_size": 11.5, "mean_absolute_difference_in_changes_between_members_as_percent_of_their_mean_size": 20.8}, "RPBE against r²SCAN": {"on_each_member's_sign": {"agree": 2, "disagree": 0}, "on_each_pair's_order": {"agree": 1, "disagree": 0}, "mean_difference": -0.69, "mean_absolute_difference_as_percent_of_the_mean_size": 19.1, "mean_absolute_difference_in_changes_between_members_as_percent_of_their_mean_size": 12.4}}}]}